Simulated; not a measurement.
{"formula": "FeAuAl2", "space_group": "P4/mmm", "property": "orbital make-up of the electronic states", "method": {"name": "r²SCAN, with Löwdin's projections of the states", "program": "our DFT code", "known_error": "In our tests on 61 crystals, our DFT code and VASP agreed within 0.05 eV on a centre and 1 point on a share nine times in ten, but another choice of orbitals often changes a share by 10 to 60% of itself, and typically moves a centre by 0.1 eV, or by 0.3 for an early metal's d and 0.7 for a metal's p."}, "notes": ["Our DFT code projects the states on free atoms' orbitals, made orthogonal by Löwdin's method, and our own script averages over energy, so counts and shares are approximate.", "A shell's centre is the mean energy of the middle 80% of its filled states, over all its element's atoms, and its marks are the means around their 10% and 90% points. Its count includes its share of the bonds, so a formally empty shell has one too.", "Energies are from the Fermi level, and states are counted down to −12 eV, or −17 for Al 3p. A shell may have gaps between its marks, so its centre is a mean and needn't be a level. Weight in a distant band can pull a mark far out, and the centre too.", "Densities of states are of both spins, and are converged to about 5%, except beside narrow peaks and in dips. Those at the Fermi level are averaged over about 0.1 eV, so beside a steep edge they take in its tail.", "The rest of the states lies in shells that aren't named, such as most elements' outer s, or in no orbital, as between the atoms. Most metals' empty p shells aren't projected on, so their neighbours' counts and shares take in part of that weight.", "These states are calculated without spin–orbit coupling, which would split Au 5d.", "The remaining notes are on the crystal's structure and ground state.", "r²SCAN puts the magnetic metals Cr, Fe and Co too low in energy beside many of their compounds, so one that has been made can seem unstable, most of all where that element is among its competing phases.", "r²SCAN can give a metal moments that are too large, or that the real one lacks, and can choose the wrong order."], "values": {"filled_shells": {"Fe 3d": {"electrons_per_atom": 7.0, "centre_eV": -2.19, "lower_mark_eV": -4.0, "upper_mark_eV": -0.7}, "Au 5d": {"electrons_per_atom": 9.6, "centre_eV": -6.44, "lower_mark_eV": -7.8, "upper_mark_eV": -4.1}, "Al 3p": {"electrons_per_atom": 2.4, "centre_eV": -4.61, "lower_mark_eV": -8.9, "upper_mark_eV": -1.2}}, "states_at_the_fermi_level_per_eV_per_atom": 0.4, "mean_states_per_eV_per_atom_in_ranges_from_the_fermi_level": {"−1.5 to 0 eV": 0.58, "−0.3 to 0 eV": 0.43, "0 to 0.3 eV": 0.37, "0 to 1.5 eV": 0.34}, "shares_at_the_fermi_level_percent": {"Fe 3d": 59, "Al 3p": 23, "Au 5d": 3, "the rest": 15}, "states_at_the_fermi_level_per_eV_per_atom_of_its_element": {"Fe 3d": 0.94, "Au 5d": 0.047, "Al 3p": 0.18}}, "structure": {"cell": {"a": 4.145, "c": 3.311}, "sites": [["Fe", "1a", 0, 0, 0], ["Au", "1c", 0.5, 0.5, 0], ["Al", "2e", 0, 0.5, 0.5]], "relaxed_in": "r²SCAN", "starting_structure": "a calculated one from the Alexandria database"}, "ground_state": {"method": "r²SCAN", "program": "our DFT code", "energy_above_hull_meV_per_atom": 91, "magnetic_order": "antiferromagnetic"}, "notes_on_the_results": {"notes": ["Within 1.5 eV of the Fermi level the density of states, per eV and atom and averaged over about 0.1 eV, is highest (1.04) at −1.00 eV. It stays above half of that from −2.23 to −0.83 eV, which reaches beyond those 1.5 eV. Within 1.5 eV of the Fermi level it is lowest (0.25) at −0.55 eV."]}, "run_times": {"this_property": ["Our DFT code, r²SCAN single point with density of states (8 atoms, 9×9×9 k-mesh, 16×16×16 k-mesh for the density of states, spin-polarised): 33 s on 16 vCPUs (Intel Xeon)."]}}